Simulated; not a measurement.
{"formula": "PtCOCl2", "space_group": "P4_2/m", "property": "spin–orbit splittings at the band edges", "method": {"name": "r²SCAN with spin–orbit coupling", "program": "dft", "known_error": "In our tests on 11 semiconductors with no atom heavier than tellurium, r²SCAN's split-off energies were typically 5% under the measured ones (in Carrier and Wei, arXiv:cond-mat/0403409), while its gaps are usually too narrow, and its spin splittings have had only one test against measurement (Sakano et al., arXiv:1205.3005)."}, "notes": ["The bands, and so the gap, were made self-consistent with spin–orbit coupling, with no atom moved.", "The crystal has an inversion, which with time reversal keeps every level twofold, so no band's spins are split."], "caution": "The crystal's structure or ground state is in some doubt; see the notes after the results.", "structure": {"cell": {"a": 10.65, "c": 3.667}, "sites": [["Pt", "4j", 0.1151, 0.3815, 0], ["C", "4j", 0.1234, 0.2112, 0], ["O", "4j", 0.1304, 0.1044, 0], ["Cl", "4j", 0.1063, 0.6037, 0], ["Cl", "4j", 0.3278, 0.3893, 0]], "relaxed_in": "r²SCAN+rVV10", "starting_structure": "a calculated one from the Materials Cloud three-dimensional crystals database, as copied in the data set Massive Atomic Diversity"}, "values": {"r²SCAN_gap_without_the_coupling_eV": 1.8, "r²SCAN_gap_with_the_coupling_eV": 1.78, "valence_top_at": "M", "conduction_bottom_at": "M", "valence_spin_splitting_meV": 0, "valence_spin_splitting_coefficient_α_eV_Å": 0, "conduction_spin_splitting_meV": 0, "conduction_spin_splitting_coefficient_α_eV_Å": 0}, "ground_state": {"method": "r²SCAN+rVV10", "program": "dft", "energy_above_hull_meV_per_atom": 88, "magnetic_order": "none"}, "notes_on_the_results": {"notes": ["Without the coupling, the valence edge at M has three levels within 124 meV. With it, the second pair of levels there lies 121 meV lower than the first, and the third 129 meV lower. The closest fit to one threefold level has a split-off energy of 13 meV. That doesn't count as a value, since unrelated levels can fit so small an energy by chance.", "Without the coupling, the conduction edge isn't a threefold level that lies clear of the other bands, so it gets no split-off energy.", "The remaining notes are on the crystal's structure and ground state.", "In our tests on crystals of molecules, so narrow a gap in r²SCAN+rVV10 was typically 25 to 40% narrower than HSE06's."]}, "run_times": {"this_property": ["r²SCAN single point, 2 runs (20 atoms): 10 s (24 k-points) and 12 s (90 k-points) on 4 vCPUs (AMD EPYC).", "r²SCAN single point with band energies (20 atoms, 24 k-points, bands at 45 k-points): 8 s on 16 vCPUs (AMD EPYC).", "r²SCAN single point with band energies, 2 runs (20 atoms, 24 k-points): 10 s (bands at 16 k-points) and 20 s (bands at 20 k-points) on 4 vCPUs (AMD EPYC).", "r²SCAN+SOC single point with band energies (20 atoms, 24 k-points, with a search for the band edges): 8.1 min on 16 vCPUs (AMD EPYC).", "Together these used 2.2 vCPU-hours."]}}